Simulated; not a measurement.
{"material": "phosphorene on MoSSe", "family": "stacked monolayers of unlike semiconductors", "design": {"first": "MoSSe", "second": "phosphorene"}, "what": "The band offsets of one monolayer on another. The barrier for an electron is the second sheet's conduction edge less the first's, and for a hole the first's valence edge less the second's. Where a sheet's two faces are of different elements, the one named last faces the other sheet. A polar sheet's free structure may be given either way up. No sheet's stability was tested. Structures are Cartesian, in Å.", "method": "Each free sheet is relaxed in r²SCAN+rVV10 within its structure type, after a rough relaxation in PBEsol. Its band edges against the vacuum are HSE06's, with r²SCAN's shift by spin–orbit coupling. A slightly strained common cell, relaxed in r²SCAN+rVV10, adds the dipole that joining makes. It stands for a twisted or incommensurate stack, on which the spacing and binding depend. The sheets' mixing of states and screening of each other are left out, as are excitons, and an alloy is one ordered cell. All is in VASP, without spin polarisation.", "check_against_measurements": {"summary": "No barrier for electrons was scored against a measurement in this family. Five between dichalcogenides of Mo, W or Pt were missed by 0.07 eV on average (Baranowski 2017, Li 2021, Catanzaro 2023, Zhao 2024, Zhang 2025). The one that was found for another sheet, from MoS₂ into BN, is converted from two measurements for holes that disagree (Xing 2020, Huberich 2026), and the calculation is 1.3 eV under their mean. The barrier for holes failed its check, mostly through doubtful measurements that it missed by up to 2.8 eV, as from WSe₂ into SnS₂ (Zribi 2019). It was 0.4 to 0.5 eV too small into BN from three dichalcogenides (Ulstrup 2019, Sushko 2020, Magorrian 2022), and 0.4 too large from MoSe₂ into PbI₂ (Xiao 2020). From WS₂ into GaS it is 0.97 eV, against 0.58 for stoichiometric GaS and 0.92 for a sulphur-poor film (Lu 2021). The least change below is a guess from those misses. No binding energy was checked.", "properties": {"barrier for electrons": {"bar": "unchecked", "least_change_taken_as_resolved": "0.6 eV"}}, "failed": {"barrier for holes": "an error in a change of 1.12 eV, against a bar of 0.35 and 1.07 for predicting no change, mostly through three doubtful measurements among nine"}}, "caution": "Some of these results are doubtful; see the notes after them.", "first": {"name": "MoSSe", "formula": "MoSeS", "structure_type": "trigonal prisms, like MoS₂", "edges_against_the_facing_vacuum_eV": {"r2SCAN": {"valence": -5.475, "conduction": -3.816}, "HSE06": {"valence": -5.696, "conduction": -3.662}, "HSE06_with_spin_orbit_shift": {"valence": -5.606, "conduction": -3.668}}, "edges_in_this_cell's_zone": ["K", "K"], "gap_eV": 1.938, "least_direct_gap_eV": 1.938, "vacuum_rise_from_far_to_facing_side_eV": -0.748, "before_relaxing": {"symbols": ["S", "Mo", "Se"], "cell": [[3.1571, 0.0, 0.0], [-1.57855, 2.734129, 0.0], [0.0, 0.0, 17.374148]], "positions": [[-0.0, 1.822753, 7.0], [0.0, 0.0, 8.576602], [-0.0, 1.822753, 10.374148]]}, "relaxed": {"symbols": ["S", "Mo", "Se"], "cell": [[3.239897, 0.0, 0.0], [-1.619949, 2.805833, 0.0], [0.0, 0.0, 17.215508]], "positions": [[-0.0, 1.870555, 7.0], [-0.0, 0.0, 8.522285], [-0.0, 1.870555, 10.215508]]}}, "second": {"name": "phosphorene", "formula": "P", "structure_type": "puckered, like black phosphorus", "edges_against_the_facing_vacuum_eV": {"r2SCAN": {"valence": -5.189, "conduction": -4.121}, "HSE06": {"valence": -5.442, "conduction": -3.887}, "HSE06_with_spin_orbit_shift": {"valence": -5.441, "conduction": -3.887}}, "edges_in_this_cell's_zone": ["0.09 Å⁻¹ from Γ", "Γ"], "gap_eV": 1.554, "least_direct_gap_eV": 1.555, "vacuum_rise_from_far_to_facing_side_eV": 0.0, "before_relaxing": {"symbols": ["P", "P", "P", "P"], "cell": [[3.2956, 0.0, 0.0], [0.0, 4.5368, 0.0], [0.0, 0.0, 16.0972]], "positions": [[0.0, 0.362944, 9.0972], [1.6478, 1.905456, 9.0972], [1.6478, 2.631344, 7.0], [0.0, -0.362944, 7.0]]}, "relaxed": {"symbols": ["P", "P", "P", "P"], "cell": [[3.280529, 0.0, 0.0], [0.0, 4.582374, 0.0], [0.0, 0.0, 16.082284]], "positions": [[0.0, 0.414175, 9.082284], [1.640265, 1.877012, 9.082284], [1.640265, 2.705361, 7.0], [0.0, 4.168199, 7.0]]}}, "alignment": "type I, with both carriers lowest in phosphorene", "barriers_from_first_into_second_eV": {"electron": -0.177, "hole": -0.207}, "stack": {"principal_strains": [[0.0031, -0.0069], [0.007, -0.003]], "spacing_A": 3.505, "rigid_binding_meV_per_A2": 18.87, "rise_of_second_sheet_by_the_dipole_eV": 0.043, "before_relaxing": {"symbols": ["S", "Mo", "Se", "S", "Mo", "Se", "S", "Mo", "Se", "S", "Mo", "Se", "S", "Mo", "Se", "S", "Mo", "Se", "S", "Mo", "Se", "S", "Mo", "Se", "S", "Mo", "Se", "S", "Mo", "Se", "P", "P", "P", "P", "P", "P", "P", "P", "P", "P", "P", "P", "P", "P", "P", "P", "P", "P", "P", "P", "P", "P", "P", "P"], "cell": [[5.623648, 0.0, 0.0], [0.09346, 16.102614, 0.0], [0.0, 0.0, 22.645792]], "positions": [[3.823866, 12.882091, 7.0], [2.895938, 14.492352, 8.522285], [3.823866, 12.882091, 10.215508], [1.002696, 11.27183, 7.0], [0.074768, 12.882091, 8.522285], [1.002696, 11.27183, 10.215508], [3.805174, 9.661568, 7.0], [2.877246, 11.271829, 8.522285], [3.805174, 9.661568, 10.215508], [0.984004, 8.051307, 7.0], [0.056076, 9.661568, 8.522285], [0.984004, 8.051307, 10.215508], [3.786482, 6.441046, 7.0], [2.858554, 8.051307, 8.522285], [3.786482, 6.441046, 10.215508], [0.965312, 4.830784, 7.0], [0.037384, 6.441045, 8.522285], [0.965312, 4.830784, 10.215508], [3.76779, 3.220523, 7.0], [2.839862, 4.830784, 8.522285], [3.76779, 3.220523, 10.215508], [0.94662, 1.610261, 7.0], [0.018692, 3.220523, 8.522285], [0.94662, 1.610261, 10.215508], [3.749098, 0.0, 7.0], [2.82117, 1.610261, 8.522285], [3.749098, 0.0, 10.215508], [1.021388, 14.492352, 7.0], [0.0, 0.0, 8.522285], [1.021388, 14.492352, 10.215508], [4.474434, 13.346274, 13.563508], [4.721227, 11.147646, 13.563508], [5.396131, 10.662505, 15.645792], [1.909404, 11.147646, 15.645792], [2.584308, 10.662505, 13.563508], [2.831102, 8.463877, 13.563508], [3.506005, 7.978736, 15.645792], [5.642926, 8.463878, 15.645792], [0.694182, 7.978736, 13.563508], [0.940976, 5.780108, 13.563508], [1.615879, 5.294967, 15.645792], [3.7528, 5.780109, 15.645792], [4.427704, 5.294967, 13.563508], [4.674497, 3.096339, 13.563508], [5.349401, 2.611198, 15.645792], [1.862674, 3.09634, 15.645792], [2.537578, 2.611198, 13.563508], [2.784371, 0.41257, 13.563508], [3.552735, 16.030043, 15.645792], [5.596196, 0.412571, 15.645792], [0.740912, 16.030043, 13.563508], [0.987706, 13.831415, 13.563508], [1.662609, 13.346274, 15.645792], [3.79953, 13.831415, 15.645792]]}, "relaxed": {"symbols": ["S", "Mo", "Se", "S", "Mo", "Se", "S", "Mo", "Se", "S", "Mo", "Se", "S", "Mo", "Se", "S", "Mo", "Se", "S", "Mo", "Se", "S", "Mo", "Se", "S", "Mo", "Se", "S", "Mo", "Se", "P", "P", "P", "P", "P", "P", "P", "P", "P", "P", "P", "P", "P", "P", "P", "P", "P", "P", "P", "P", "P", "P", "P", "P"], "cell": [[5.623648, 0.0, 0.0], [0.09346, 16.102614, 0.0], [0.0, 0.0, 22.815809]], "positions": [[3.824361, 12.8806, 7.000762], [2.894509, 14.49368, 8.525154], [3.821661, 12.878372, 10.220359], [1.002914, 11.272492, 7.000743], [0.072021, 12.883119, 8.526112], [1.00335, 11.272702, 10.226168], [3.806723, 9.661255, 7.0], [2.874034, 11.272079, 8.525044], [3.805846, 9.661012, 10.222645], [0.984181, 8.050912, 7.001993], [0.054449, 9.664907, 8.525947], [0.988223, 8.05115, 10.217295], [3.787152, 6.440881, 7.000277], [2.857978, 8.053397, 8.523311], [3.785291, 6.444435, 10.224057], [0.965644, 4.829435, 7.000739], [0.034785, 6.441019, 8.526265], [0.96447, 4.826115, 10.221767], [3.767944, 3.221126, 7.000812], [2.837193, 4.833721, 8.525607], [3.768234, 3.222313, 10.219217], [0.948142, 1.609876, 7.000107], [5.64012, 3.220855, 8.524546], [0.946298, 1.610001, 10.225551], [3.749267, -0.000321, 7.001865], [2.818746, 1.611554, 8.527017], [3.753547, -0.001092, 10.22282], [1.022119, 14.492162, 7.000181], [-0.001431, 0.003244, 8.523378], [1.020714, 14.496351, 10.217406], [4.472307, 13.344577, 13.73086], [4.725783, 11.152934, 13.722541], [5.394815, 10.656844, 15.811909], [1.911179, 11.153436, 15.80973], [2.581631, 10.657446, 13.723131], [2.834133, 8.465889, 13.721079], [3.504634, 7.972318, 15.81061], [5.645452, 8.469684, 15.815709], [0.685365, 7.976183, 13.73424], [0.946147, 5.787641, 13.729305], [1.614686, 5.288833, 15.814686], [3.754656, 5.785944, 15.810827], [4.426094, 5.287215, 13.726629], [4.682956, 3.097725, 13.725628], [5.347883, 2.604371, 15.812232], [1.865441, 3.10259, 15.810454], [2.533367, 2.606871, 13.724521], [2.78563, 0.417631, 13.728467], [3.551011, 16.022716, 15.814556], [5.597711, 0.417087, 15.809474], [0.735511, 16.023829, 13.723576], [0.994454, 13.830601, 13.730041], [1.66176, 13.339968, 15.815809], [3.802393, 13.836959, 15.81439]]}}, "notes_on_the_results": {"warnings": ["One barrier is too near zero for this method to settle the type of alignment."]}, "run_times": ["r²SCAN+rVV10 relaxation of a free sheet in VASP, on 10×10 k-points (3 atoms): 259 s on 16 vCPUs (AMD EPYC).", "r²SCAN and HSE06 bands of a free sheet in VASP, on 18×18 k-points (3 atoms): 279 s on 16 vCPUs (Intel Xeon).", "r²SCAN bands of a free sheet with spin–orbit coupling in VASP, on 36×36 k-points (3 atoms): 435 s on 16 vCPUs (Intel Xeon).", "r²SCAN+rVV10 relaxation of a free sheet in VASP, on 10×7 k-points (4 atoms): 327 s on 16 vCPUs (Intel Xeon).", "r²SCAN and HSE06 bands of a free sheet in VASP, on 14×10 k-points (4 atoms): 232 s on 16 vCPUs (AMD EPYC).", "r²SCAN bands of a free sheet with spin–orbit coupling in VASP, on 42×30 k-points (4 atoms): 852 s on 16 vCPUs (AMD EPYC).", "r²SCAN+rVV10 search for the stack's spacing in VASP, on 4×2 k-points (54 atoms): 1,987 s on 16 vCPUs (AMD EPYC).", "r²SCAN+rVV10 relaxation of the stack in VASP, on 4×2 k-points (54 atoms): 1,060 s on 16 vCPUs (AMD EPYC).", "r²SCAN+rVV10 energy and dipole of the stack in VASP, on 4×2 k-points (54 atoms): 656 s on 16 vCPUs (AMD EPYC).", "r²SCAN+rVV10 energy and dipole of the stack's lower sheet in VASP, on 4×2 k-points (30 atoms): 530 s on 16 vCPUs (Intel Xeon).", "r²SCAN+rVV10 energy and dipole of the stack's upper sheet in VASP, on 4×2 k-points (24 atoms): 236 s on 16 vCPUs (AMD EPYC)."]}